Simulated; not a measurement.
{"material": "La₃Sn₇ on ZnO(10-10)", "family": "contacts to zinc oxide and gallium oxide", "design": {"semiconductor": "ZnO", "face": "(10-10)", "contact": "La3Sn7"}, "name": "La₃Sn₇ on ZnO(10-10)", "semiconductor": "ZnO", "semiconductor_face": "(10-10)", "contact": "La3Sn7", "contact_structure": "relaxed from COD 1563210", "contact_space_group": "Cmmm", "spin": "none, so any magnetic order is left out", "terminating_element": null, "segregated_element": null, "method": "Periodic cells of alternating semiconductor and contact, each with two interfaces and its own orientation of the contact, which takes the strain. The learned potential PET-MAD chose each cell's endings and arrangement. Our DFT code then relaxed all but the semiconductor's middle in r²SCAN (PAW, 480 eV). A barrier joins r²SCAN's Fermi level to the bulk's HSE06 band edges through the electrostatic potential in that middle, with spin–orbit coupling in the valence edge. It and the interface energy are means of the cell's two interfaces. The interface energy is against the bulk semiconductor and the strained contact, whose strain energy is the learned potential's, at the chemical potentials given, which are in the middle of any range that is left free, and against the pure element for any added atoms. That with no reservoir has each cell at the potentials that favour it least, of those that the two crystals allow. A relaxation has settled once its forces are under 0.12 eV/Å and the next step promises under 0.03 eV, or once they are under 0.35 eV/Å and two steps have gained under 0.03 eV.", "check_against_measurements": {"summary": "This method failed its comparison with measurements on such contacts. Against published electron barriers of 28 contacts on ZnO and β-Ga₂O₃, it was 0.57 eV off (root mean square), and 0.28 eV too low on average. The difference between two contacts was 0.75 eV off, which is worse than the 0.25 eV of predicting none, as it makes barriers vary with the metal far more than measured ones do. Compounds and interface energies are unchecked. That comparison came before the search was made to favour stoichiometric faces, and a rerun of most of its cases was still worse than predicting none. The calculated gaps of ZnO and β-Ga₂O₃ are only 2.50 and 4.19 eV, against a measured 3.35 (as quoted in Allen's thesis, University of Canterbury, 2008) and 4.88 (as quoted by Mock et al., Physical Review B 96, 245205, 2017), so hole barriers are probably too low. So these values are this method's, and aren't known to be a real contact's.", "properties": {}}, "notes": ["every interface is clean and at 0 K; the search lets the outer 3 to 4 Å of each crystal mix, which for a reactive metal can take up most or all of the contact, as that may be only 11 Å thick", "the search is short and can miss the lowest arrangement, and the barriers have no image lowering or band bending", "the k-mesh is shifted to leave out the zone's centre, so states at a band's very edge aren't sampled; a negative barrier means that the Fermi level lies in the band, and its size is rough", "VASP supplied the band edges' small steps from the k-mesh to the true extrema, and the spin–orbit shift", "in choosing the cells, any more or less O than a stoichiometric face has was priced at whichever end of the semiconductor's range of chemical potentials favours it least"], "caution": "Some of these results are doubtful; see the notes after them.", "electron_barrier_eV": -0.06, "hole_barrier_eV": 2.56, "hse06_band_gap_eV": 2.5, "interface_energy_J_per_m2": -1.37, "interface_energy_with_no_reservoir_J_per_m2": 0.01, "values_are": "means over the cells", "cells_without_a_result": 0, "barrier_standard_error_eV": 0.27, "barrier_standard_error_is": "from the difference between a cell's two interfaces", "chemical_potentials_against_the_elements_eV": {"Zn": -1.64, "O": -1.64, "La": -1.26, "Sn": -0.54}, "cells": [{"contact_face": "(010)", "contact_strains_percent": [6.5, -1.4], "area_angstrom2": 67.7, "formula": "La13O63Sn21Zn59", "electron_barrier_eV": -0.06, "hole_barrier_eV": 2.56, "interface_energy_J_per_m2": -1.37, "rough_electron_barriers_at_the_semiconductors_upper_and_lower_faces_from_the_field_in_its_middle_eV": [0.21, -0.33], "k_mesh": [4, 4, 1], "largest_force_eV_per_angstrom": 0.115, "relaxation_settled": true, "thickest_mixed_layer_angstrom": 1.8, "contact_atoms": 34, "contact_atoms_over_3.6_angstrom_from_the_semiconductors": 19, "structure_from_the_learned_potential": {"lattice_angstrom": [[-6.478, 0.0, 0.0], [-3.239, -10.451, 0.0], [-1.85, 4.243, 36.018]], "species": ["Sn", "Sn", "Sn", "Sn", "Sn", "Sn", "Zn", "La", "La", "La", "La", "O", "O", "O", "O", "O", "O", "O", "Zn", "Zn", "Zn", "Zn", "Zn", "Zn", "O", "O", "Zn", "Zn", "O", "O", "O", "O", "O", "Zn", "O", "Zn", "Zn", "Zn", "Zn", "O", "Zn", "O", "Zn", "O", "Zn", "O", "Zn", "O", "Zn", "O", "Zn", "O", "Zn", "O", "Zn", "O", "Zn", "O", "Zn", "O", "Zn", "O", "Zn", "O", "Zn", "O", "Zn", "O", "Zn", "O", "Zn", "O", "Zn", "O", "Zn", "O", "Zn", "O", "Zn", "O", "Zn", "O", "Zn", "O", "Zn", "O", "Zn", "O", "Zn", "O", "Zn", "O", "Zn", "O", "Zn", "O", "Zn", "O", "Zn", "O", "Zn", "O", "Zn", "Zn", "Zn", "Zn", "O", "O", "O", "O", "O", "O", "Zn", "Zn", "O", "Zn", "Zn", "O", "Zn", "Zn", "Zn", "O", "O", "O", "Zn", "O", "O", "O", "O", "Zn", "Zn", "La", "La", "La", "Sn", "Sn", "O", "Sn", "Sn", "Sn", "Sn", "La", "La", "La", "Sn", "Sn", "Sn", "Sn", "Sn", "Sn", "La", "La", "La", "Sn", "Sn", "Sn"], "cartesian_positions_angstrom": [[-6.415, -7.062, -13.68], [-3.274, -7.108, -13.694], [-3.265, -0.651, -13.47], [-6.436, -0.64, -13.474], [-3.182, -3.777, -13.546], [-6.542, -3.776, -13.552], [-1.621, -2.222, -11.628], [-4.856, -9.182, -11.257], [-8.105, -5.659, -11.031], [-4.863, -4.932, -10.731], [-4.855, -0.414, -10.464], [-8.097, -7.675, -10.187], [-4.861, -2.63, -10.071], [-4.856, -7.238, -10.063], [-6.325, -9.848, -9.44], [-3.391, -9.851, -9.441], [-3.075, -4.814, -9.356], [-6.65, -4.813, -9.359], [-2.915, -2.77, -9.392], [-6.807, -2.766, -9.391], [-6.511, -7.884, -9.079], [-3.204, -7.888, -9.076], [-3.181, -0.048, -7.522], [-0.058, -0.048, -7.522], [-3.208, -2.028, -7.584], [-6.51, -2.028, -7.584], [-3.221, -5.25, -7.413], [-6.5, -5.249, -7.414], [-6.489, -7.225, -7.307], [-3.226, -7.226, -7.307], [-8.097, -9.904, -6.633], [-4.858, -9.85, -6.548], [-4.86, -4.592, -6.576], [-4.859, -2.606, -6.616], [-1.622, -4.585, -6.516], [-1.621, -2.615, -6.527], [-4.858, -7.876, -6.426], [-8.096, -7.935, -6.418], [-1.62, -5.22, -4.633], [-8.097, -7.198, -4.636], [-4.858, -5.192, -4.663], [-4.858, -7.174, -4.629], [-8.097, -10.469, -4.675], [-4.858, -1.996, -4.742], [-4.858, -10.455, -4.639], [-1.619, -1.976, -4.693], [-3.239, -7.831, -3.74], [-3.239, -9.811, -3.74], [-6.478, -7.831, -3.74], [-6.478, -9.811, -3.74], [-6.478, -2.605, -3.74], [-6.478, -4.585, -3.74], [-3.239, -2.605, -3.74], [-3.239, -4.585, -3.74], [-6.478, -5.218, -1.87], [-6.478, -7.198, -1.87], [-3.239, -5.218, -1.87], [-3.239, -7.198, -1.87], [-6.478, -10.444, -1.87], [-3.239, -1.973, -1.87], [-3.239, -10.444, -1.87], [-6.478, -1.973, -1.87], [-8.097, -7.831, -0.935], [-8.097, -9.811, -0.935], [-4.858, -7.831, -0.935], [-4.858, -9.811, -0.935], [-4.858, -2.605, -0.935], [-4.858, -4.585, -0.935], [-1.619, -2.605, -0.935], [-1.619, -4.585, -0.935], [-4.858, -5.218, 0.935], [-4.858, -7.198, 0.935], [-1.619, -5.218, 0.935], [-8.097, -7.198, 0.935], [-4.858, -10.444, 0.935], [-1.619, -1.973, 0.935], [-8.097, -10.444, 0.935], [-4.858, -1.973, 0.935], [-6.478, -7.831, 1.87], [-6.478, -9.811, 1.87], [-3.239, -7.831, 1.87], [-3.239, -9.811, 1.87], [-3.239, -2.605, 1.87], [-3.239, -4.585, 1.87], [-6.478, -2.605, 1.87], [-6.478, -4.585, 1.87], [-3.239, -5.218, 3.74], [-3.239, -7.198, 3.74], [-6.478, -5.218, 3.74], [-6.478, -7.198, 3.74], [-3.239, -10.444, 3.74], [-6.478, -1.973, 3.74], [-6.478, -10.444, 3.74], [-3.239, -1.973, 3.74], [-4.858, -7.834, 4.652], [-4.861, -9.811, 4.677], [-8.096, -7.846, 4.666], [-8.097, -9.826, 4.714], [-1.62, -2.599, 4.658], [-1.618, -4.577, 4.636], [-4.858, -2.587, 4.673], [-4.858, -4.569, 4.636], [-8.082, -5.254, 6.457], [-4.848, -5.235, 6.464], [-1.642, 0.001, 6.52], [-4.862, 0.01, 6.59], [-1.632, -1.973, 6.546], [-4.867, -1.97, 6.563], [-4.843, -7.215, 6.543], [-8.083, -7.236, 6.574], [-3.224, -4.558, 7.342], [-6.469, -4.575, 7.362], [-6.497, -2.592, 7.461], [-3.242, -2.574, 7.48], [-3.276, -9.857, 7.508], [-3.246, -7.887, 7.465], [-6.441, -7.881, 7.467], [-6.466, -9.855, 7.545], [-3.148, -5.233, 9.125], [-6.483, -5.233, 9.164], [-0.316, -0.007, 9.357], [-3.234, -7.227, 9.347], [-6.371, -7.23, 9.353], [-6.52, -2.065, 9.397], [-3.036, 0.023, 9.444], [-3.297, -2.041, 9.424], [-8.14, -9.781, 10.07], [-1.59, -4.7, 10.134], [-4.798, -4.807, 10.13], [-8.034, -7.76, 10.171], [-4.912, -2.806, 10.203], [-1.678, -2.696, 10.997], [-4.763, -7.015, 11.113], [-8.556, -10.013, 12.245], [-5.352, -10.31, 12.812], [-7.852, -6.435, 12.579], [-3.949, -8.664, 12.724], [-5.087, -2.88, 12.85], [-3.395, -4.867, 14.113], [-6.895, -8.388, 14.828], [-6.721, -1.379, 14.852], [-3.663, -8.086, 15.083], [-6.658, -4.828, 15.18], [-3.411, -1.545, 15.447], [-8.343, -6.538, 17.534], [-5.121, -3.247, 17.719], [-5.074, -9.923, 17.48], [-8.363, -9.898, 17.373], [-5.056, -6.485, 17.626], [-1.812, -3.273, 17.744], [-3.491, -1.148, 19.828], [-3.46, -8.358, 19.995], [-6.722, -5.023, 20.176], [-6.706, -8.289, 19.74], [-3.478, -4.748, 20.08], [-6.724, -1.438, 19.908]]}, "structure_relaxed_in_r2scan": {"lattice_angstrom": [[-6.478, 0.0, 0.0], [-3.239, -10.451, 0.0], [-1.871, 4.155, 36.219]], "species": ["Sn", "Sn", "Sn", "Sn", "Sn", "Sn", "Zn", "La", "La", "La", "La", "O", "O", "O", "O", "O", "O", "O", "Zn", "Zn", "Zn", "Zn", "Zn", "Zn", "O", "O", "Zn", "Zn", "O", "O", "O", "O", "O", "Zn", "O", "Zn", "Zn", "Zn", "Zn", "O", "Zn", "O", "Zn", "O", "Zn", "O", "Zn", "O", "Zn", "O", "Zn", "O", "Zn", "O", "Zn", "O", "Zn", "O", "Zn", "O", "Zn", "O", "Zn", "O", "Zn", "O", "Zn", "O", "Zn", "O", "Zn", "O", "Zn", "O", "Zn", "O", "Zn", "O", "Zn", "O", "Zn", "O", "Zn", "O", "Zn", "O", "Zn", "O", "Zn", "O", "Zn", "O", "Zn", "O", "Zn", "O", "Zn", "O", "Zn", "O", "Zn", "O", "Zn", "Zn", "Zn", "Zn", "O", "O", "O", "O", "O", "O", "Zn", "Zn", "O", "Zn", "Zn", "O", "Zn", "Zn", "Zn", "O", "O", "O", "Zn", "O", "O", "O", "O", "Zn", "Zn", "La", "La", "La", "Sn", "Sn", "O", "Sn", "Sn", "Sn", "Sn", "La", "La", "La", "Sn", "Sn", "Sn", "Sn", "Sn", "Sn", "La", "La", "La", "Sn", "Sn", "Sn"], "cartesian_positions_angstrom": [[-6.457, -7.115, -13.702], [-3.324, -7.074, -13.72], [-3.254, -0.57, -13.495], [-6.461, -0.618, -13.469], [-3.202, -3.726, -13.562], [-6.529, -3.728, -13.591], [-1.638, -2.204, -11.69], [-4.843, -9.152, -11.283], [-8.103, -5.639, -11.093], [-4.861, -4.893, -10.745], [-4.85, -0.392, -10.492], [-8.101, -7.627, -10.159], [-4.86, -2.574, -9.988], [-4.85, -7.208, -10.021], [-6.33, -9.807, -9.423], [-3.367, -9.812, -9.416], [-3.07, -4.78, -9.349], [-6.654, -4.776, -9.355], [-2.894, -2.757, -9.4], [-6.823, -2.748, -9.401], [-6.506, -7.847, -9.098], [-3.207, -7.851, -9.084], [-3.171, -0.036, -7.554], [-0.06, -0.039, -7.549], [-3.2, -2.015, -7.556], [-6.516, -2.017, -7.555], [-3.215, -5.232, -7.447], [-6.503, -5.231, -7.452], [-6.49, -7.208, -7.3], [-3.225, -7.208, -7.29], [-8.093, -9.897, -6.622], [-4.856, -9.837, -6.541], [-4.86, -4.588, -6.575], [-4.857, -2.599, -6.641], [-1.619, -4.581, -6.508], [-1.62, -2.608, -6.524], [-4.859, -7.863, -6.439], [-8.094, -7.928, -6.433], [-1.619, -5.223, -4.652], [-8.097, -7.202, -4.627], [-4.858, -5.188, -4.686], [-4.858, -7.173, -4.619], [-8.097, -10.473, -4.696], [-4.858, -1.999, -4.728], [-4.858, -10.453, -4.657], [-1.62, -1.973, -4.671], [-3.239, -7.831, -3.74], [-3.239, -9.811, -3.74], [-6.478, -7.831, -3.74], [-6.478, -9.811, -3.74], [-6.478, -2.605, -3.74], [-6.478, -4.585, -3.74], [-3.239, -2.605, -3.74], [-3.239, -4.585, -3.74], [-6.478, -5.218, -1.87], [-6.478, -7.198, -1.87], [-3.239, -5.218, -1.87], [-3.239, -7.198, -1.87], [-6.478, -10.444, -1.87], [-3.239, -1.973, -1.87], [-3.239, -10.444, -1.87], [-6.478, -1.973, -1.87], [-8.097, -7.831, -0.935], [-8.097, -9.811, -0.935], [-4.858, -7.831, -0.935], [-4.858, -9.811, -0.935], [-4.858, -2.605, -0.935], [-4.858, -4.585, -0.935], [-1.619, -2.605, -0.935], [-1.619, -4.585, -0.935], [-4.858, -5.218, 0.935], [-4.858, -7.198, 0.935], [-1.619, -5.218, 0.935], [-8.097, -7.198, 0.935], [-4.858, -10.444, 0.935], [-1.619, -1.973, 0.935], [-8.097, -10.444, 0.935], [-4.858, -1.973, 0.935], [-6.478, -7.831, 1.87], [-6.478, -9.811, 1.87], [-3.239, -7.831, 1.87], [-3.239, -9.811, 1.87], [-3.239, -2.605, 1.87], [-3.239, -4.585, 1.87], [-6.478, -2.605, 1.87], [-6.478, -4.585, 1.87], [-3.239, -5.218, 3.74], [-3.239, -7.198, 3.74], [-6.478, -5.218, 3.74], [-6.478, -7.198, 3.74], [-3.239, -10.444, 3.74], [-6.478, -1.973, 3.74], [-6.478, -10.444, 3.74], [-3.239, -1.973, 3.74], [-4.858, -7.831, 4.667], [-4.86, -9.806, 4.654], [-8.096, -7.843, 4.68], [-8.096, -9.82, 4.683], [-1.62, -2.601, 4.671], [-1.618, -4.577, 4.628], [-4.858, -2.59, 4.68], [-4.858, -4.569, 4.627], [-8.081, -5.241, 6.47], [-4.848, -5.223, 6.474], [-1.634, 0.012, 6.516], [-4.853, 0.015, 6.579], [-1.626, -1.964, 6.534], [-4.862, -1.964, 6.546], [-4.842, -7.198, 6.535], [-8.079, -7.217, 6.561], [-3.223, -4.539, 7.331], [-6.468, -4.559, 7.354], [-6.489, -2.578, 7.471], [-3.238, -2.557, 7.488], [-3.26, -9.829, 7.457], [-3.241, -7.863, 7.482], [-6.441, -7.864, 7.488], [-6.463, -9.832, 7.493], [-3.164, -5.193, 9.138], [-6.469, -5.206, 9.177], [-0.303, 0.036, 9.321], [-3.212, -7.184, 9.334], [-6.384, -7.201, 9.346], [-6.486, -2.019, 9.366], [-3.017, 0.052, 9.41], [-3.293, -1.998, 9.392], [-8.116, -9.747, 10.06], [-1.588, -4.662, 10.099], [-4.804, -4.768, 10.127], [-8.032, -7.7, 10.242], [-4.898, -2.752, 10.25], [-1.658, -2.659, 10.948], [-4.76, -7.029, 11.098], [-8.572, -10.009, 12.218], [-5.4, -10.296, 12.903], [-7.834, -6.455, 12.683], [-3.968, -8.681, 12.745], [-4.995, -2.86, 12.89], [-3.431, -4.918, 14.235], [-6.877, -8.384, 14.929], [-6.778, -1.41, 14.774], [-3.67, -8.13, 15.093], [-6.701, -4.791, 15.271], [-3.422, -1.608, 15.58], [-8.41, -6.551, 17.604], [-5.155, -3.253, 17.891], [-5.111, -9.877, 17.57], [-8.358, -9.883, 17.432], [-5.124, -6.572, 17.617], [-1.876, -3.328, 17.907], [-3.488, -1.213, 20.028], [-3.459, -8.368, 20.151], [-6.716, -5.073, 20.328], [-6.725, -8.312, 19.677], [-3.495, -4.753, 20.253], [-6.735, -1.533, 20.088]]}}], "notes_on_the_results": {"notes": ["in cell 1 one or more of the contact's atoms have at least four O neighbours, as in their oxide, which the mixed layer's thickness can miss; the barrier is that of this reacted interface", "at electron barriers under 0.37 eV the Fermi level is inside r²SCAN's own conduction band, whose electrons may hold the barrier up", "in its cell the two crystals have mixed, so the interface isn't abrupt: the barrier there is that of the mixed layer found, and not of the contact's own crystal and face, and the interface energy includes the heat of that reaction, as far as this thin cell and short search let it go", "the search could add or remove atoms at the chemical potentials given, as if from a reservoir, and the interface energy includes what that gained; had the two crystals been their only source, with pure elements left over, the same cells would give 0.01 J/m², or less if those elements reacted in turn"]}, "run_times": ["structure search with the learned potential PET-MAD (156 atoms): 698 s on 16 vCPUs (Intel Xeon).", "r²SCAN relaxation in our DFT code (156 atoms): 205 s on 16 vCPUs (Intel Xeon).", "r²SCAN single point in our DFT code (156 atoms): 1,473 s on 16 vCPUs (Intel Xeon)."]}